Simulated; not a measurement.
{"formula": "Be2SeS", "space_group": "I-42d", "property": "vacancy", "of": {"defect": "Be vacancy", "charge": 0}, "method": {"name": "r²SCAN supercell, relaxed in a fixed cell", "program": "dft", "known_error": "In 25 pure metals the vacancy's energy was 0.3 eV from the measured one on average and up to 1.1 eV off, and five vacancies other than O's in compounds with a gap were 0.2 to 1.1 eV too low; no alloy or metallic compound was checked, and of magnetic compounds only two oxides, whose O vacancies were 0.3 and 0.9 eV too high."}, "notes": ["It is in a supercell of 64 atoms that repeats every 10.0 Å.", "In the compound the chemical potential of Be is at most its element's, and wherever it is lower, the vacancy costs less by as much.", "Only the neutral defect was calculated, though in a crystal with a gap a charged one may cost less.", "The remaining notes are on the crystal's structure and ground state.", "The gap in r²SCAN is typically 20 to 30% too narrow, by our tests."], "values": {"formation_energy_with_its_atom_put_in_its_element_eV": 4.47, "the_same_with_no_atom_moved_eV": 4.61, "element_as": "hcp Be (space group P6_3/mmc)", "change_of_net_moment_muB": 2.0}, "structure": {"cell": {"a": 5.015, "c": 10.022}, "sites": [["Be", "8d", 0.268, 0.25, 0.125], ["Se", "4a", 0, 0, 0], ["S", "4b", 0, 0, 0.5]], "relaxed_in": "r²SCAN", "starting_structure": "a calculated one from the Alexandria database"}, "ground_state": {"method": "r²SCAN", "program": "dft", "energy_above_hull_meV_per_atom": 10, "magnetic_order": "none"}, "notes_on_the_results": {"notes": ["Relaxing moves the nearest atoms: 2 S by 0.07 Å outwards; 2 Se by 0.02 Å outwards.", "The crystal's gap in r²SCAN is 3.27 eV, and the vacancy leaves 2.0 empty states in it, about 0.4 eV above the valence band (from −0.2 to 0.5 eV in this cell).", "A learned potential (PET-OMat) gave DFT its first guess, and found no other low minimum by pushing the atoms around this vacancy. Four further starting structures for DFT had a new bond between two of the vacancy's anions. Those gave no clearly lower form. Also relaxed: the same site from a starting structure with bonded anions, 0.06 eV higher (its largest move is Se's 0.56 Å and its shortest new contact is Se–Se at 2.45 Å); the same site from a starting structure with bonded anions, 0.65 eV higher (its largest move is S's 0.70 Å, its shortest new contact is S–Se at 2.32 Å and its highest filled level lies about 0.4 eV above the valence band); the same site from a starting structure with bonded anions, 0.70 eV higher (its largest move is Se's 0.66 Å, its shortest new contact is S–Se at 2.33 Å and its highest filled level lies about 0.5 eV above the valence band); the same site from a starting structure with bonded anions, 1.28 eV higher. A hybrid might put the form with bonded anions lowest, since a functional without exact exchange favours holes that are spread out. HSE with 34.5% exact exchange and spin–orbit coupling puts the Te–Te pair of CdTe's Cd vacancy 0.52 eV under the tetrahedral form (Kavanagh et al., arXiv:2103.00984)."]}, "run_times": {"this_property": ["The learned potential PET-OMat, relaxations of a supercell with a vacancy (63 atoms, 1 defect position): 30 s on 16 vCPUs (AMD EPYC).", "r²SCAN relaxation in a fixed cell, 7 runs (9 k-points): from 14 s (63 atoms, 6 steps) to 45 s (63 atoms, 5 steps) on 16 vCPUs, summing to 3.0 min.", "r²SCAN single point, 15 runs (63 atoms): from 16 s (16 k-points) to 52 s (16 k-points, spin-polarised) on 16 vCPUs, summing to 7.8 min.", "r²SCAN single point, 2 runs (8 atoms): 7 s (72 k-points) and 7 s (128 k-points) on 4 vCPUs (Intel Xeon).", "Together these used 3.0 vCPU-hours.", "Its runs, timed or not, include those on the perfect crystal, but not any shared ones behind its element's energy."]}}